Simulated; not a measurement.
{"step": "ZrCl2* → ZrCl* + Cl*", "face": "D0₂₃-ZrAl₃(110)", "about": "Part of a network of reactions for the thermal atomic layer deposition of ZrAl3 on itself. The slab was cut from the crystal at rev-vdW-DF2's lattice (a = 4.007, c = 17.296 Å), and is 8.6 Å thick, with its lowest 57% of atoms held and Al outermost. In rev-vdW-DF2 it had the lowest surface energy of 26 endings of 5 low-index faces that aren't polar, each in its smallest cell, at chemical potentials midway between those of the film's equilibria with its two neighbouring solids. In rev-vdW-DF2's tests of this slab with Cl, CO and an adatom, a finer k-mesh than the energies' moved an energy of adsorption by up to 0.03 eV (1.9%), a wider cell (where the site was the same) by 0.01 eV (0.7%), and more held layers by 0.05 eV (3.6%), where the percentages are of those energies' mean size. The film is taken to be this form of the crystal, though it may grow in another, or be amorphous.", "method": "Plane-wave PAW DFT in our DFT code. rev-vdW-DF2 made the structures and vibrations, from starts that learned potentials proposed, and r²SCAN+rVV10, optB88-vdW and RPBE are single points on those structures. optB88-vdW is close kin to rev-vdW-DF2, so their agreement shows little, and RPBE has no dispersion, so it binds large fragments too weakly. A star marks what is adsorbed. Each fragment is alone in its cell on a clean face, where a film that grows is crowded and rough. Energies are electronic, with no zero-point energy unless they say so. The slab is Al66Zr18, with its lowest 48 atoms held, in a cell of 1.47 nm² by 25 Å, with a dipole correction. Its k-mesh is 2×2 shifted for structures and 3×3 shifted for energies, which are extrapolated from a Gaussian smearing of 0.2 eV. Each energy had a search for lower electronic states. rev-vdW-DF2's also tested for a magnet, and the other methods have spin only where it found one. Wavenumbers are with the slab held still, so by the reduced mass the stretch of a bond to one of its atoms is too low, by up to about half where that atom is much the lighter. Reactants and products are each at their lowest found, and apart, from runs that aren't among those timed here. Atoms count as bonded within 1.22 times the sum of their covalent radii plus 0.1 Å, and hollows of different stacking aren't told apart.", "search": "The learned potential PET-MAD began 18 scans and 40 guesses with the bonds half made, and refined the lowest, which it also tried at 24 other places. Another learned potential climbed from 32 copies of the lowest tops. DFT tried 4 of the lowest paths, and a lower one may exist. Moves between sites and conformers are taken to be faster than the step. One calculator jumped between all these structures, which is the likely cause of any warning on its trajectory's energy.", "known_errors": ["Against 15 barriers of small molecules on Ru, Rh, Ir and NiAl, derived from measurements (three are those of functionals that match molecular beams, one of them RPBE), the mean absolute error was 0.41 eV (46% of the mean size) in rev-vdW-DF2, 0.50 (55%) in r²SCAN+rVV10, 0.35 (39%) in optB88-vdW and 0.16 (18%) in RPBE. On average rev-vdW-DF2 put the 7 from the gas 0.56 eV (77%) too low, the 5 splittings on the surface 0.29 eV (31%) too low and the 3 recombinations 0.28 eV (22%) too high. In rev-vdW-DF2, 29 differences between them of over 0.2 eV (0.87 on average) were 58% off, and 86% had the right sign. So rev-vdW-DF2 missed our pass mark (0.2 eV and 25%, with differences under 50% off and 85% right in sign). RPBE met it. Trends between faces are barely tested. No measured case had a halogen, a precursor or a large ligand, or was on Mo or a silicide.", "In all 26 whole reactions that were checked against tabulated enthalpies (of metal halides, carbonyls and RuO₄), all four methods put the way from the gaseous precursor to the film too far uphill, by a mean 1.6 to 1.9 eV a molecule (47% to 57% of the mean size). Their spread doesn't show this error, and how it's shared among the steps is unknown.", "A random 162 steps were searched again on PET-MAD alone, about three times as hard and from another seed. In rev-vdW-DF2 its top was over 0.1 eV lower (about 14% of a typical barrier) in 24, and that much higher in 11. Only 10 of the lower ones were converged saddles that lead to the products, and those were at most 0.5 eV lower.", "As a test of the program alone, VASP made r²SCAN+rVV10 single points on the same structures for 1099 steps of smaller fragments without spin. Its barriers differed from our DFT code's by a mean 0.004 eV (0.6% of their mean size), and by at most 0.03."], "outcome": "The top is a saddle that was converged on DFT's forces, with a negative curvature along its mode. DFT relaxations from its two sides gave the structures before and after it. Those could stop at 0.05 eV/Å, so either may be a shelf and no true minimum.", "top_above_the_reactants_eV": {"rev-vdW-DF2": 0.7, "r²SCAN+rVV10": 0.77, "optB88-vdW": 0.69, "RPBE": 0.65, "range": "0.12 eV, 17% of their mean size (0.08 eV without RPBE)"}, "reaction_energy_eV": {"rev-vdW-DF2": 0.1, "r²SCAN+rVV10": 0.11, "optB88-vdW": 0.1, "RPBE": 0.0, "range": "0.11 eV, of values near zero (0.01 eV without RPBE)", "signs": "too near zero to tell"}, "rates": {"about": "By transition-state theory, at kT/h over the highest in free energy of the top and the two sides, with no tunnelling, diffusion or count of equivalent paths. Where two fragments meet, a constant is per site, and is to be multiplied by both coverages. The adsorbate's atoms vibrate harmonically on a rigid slab, with imaginary modes and those under 50 cm⁻¹ raised to that, which understates the entropy of what is loosely bound.", "°C": [200, 300, 400], "forward": {"rev-vdW-DF2_zero_point_change_to_the_top_eV": -0.01, "rev-vdW-DF2_prefactor_over_the_top_at_300_°C_per_s": "2.9e+12", "log10_rate_constant_per_s": {"rev-vdW-DF2": [5.1, 6.4, 7.3], "r²SCAN+rVV10": [4.4, 5.8, 6.8], "optB88-vdW": [5.2, 6.5, 7.4], "RPBE": [5.7, 6.9, 7.7], "range": [1.3, 1.1, 0.9], "range_without_RPBE": [0.8, 0.7, 0.6]}}, "backward": {"rev-vdW-DF2_zero_point_change_to_the_top_eV": -0.01, "rev-vdW-DF2_prefactor_over_the_top_at_300_°C_per_s": "5.3e+12", "log10_rate_constant_per_s": {"rev-vdW-DF2": [6.4, 7.6, 8.3], "r²SCAN+rVV10": [5.8, 7.0, 7.9], "optB88-vdW": [6.5, 7.6, 8.4], "RPBE": [6.0, 7.2, 8.0], "range": [0.7, 0.6, 0.5], "range_without_RPBE": [0.7, 0.6, 0.5]}}}, "in_rev-vdW-DF2": {"apart": {"ZrCl2*": "Zr to 5 Al; Cl to 1 Al", "ZrCl*": "Zr to 5 Al", "Cl*": "Cl to 2 Al"}, "along_the_path": {"before": {"eV_against_the_top_on_the_structures_mesh": -0.69, "parting_Zr1–Cl2_Å": 2.47, "bonded": "Zr to 5 Al; Cl to 1 Al"}, "top": {"eV_against_the_top_on_the_structures_mesh": 0.0, "parting_Zr1–Cl2_Å": 3.36, "bonded": "Zr to 5 Al; Cl to 2 Al"}, "after": {"eV_against_the_top_on_the_structures_mesh": -0.14, "parting_Zr1–Cl2_Å": 4.91, "bonded": "Zr to 5 Al; Cl to 1 Al"}}, "at_the_top": {"bonds_to_the_slab_Å": {"Zr1–Al(s)": [2.77, 2.86, 2.87, 2.9, 2.98], "Cl2–Al(s)": [2.42, 2.56]}, "own_bonds_Å": {"Zr1–Cl3": 2.37}, "bader_charge_e": -0.27, "bader_charges_e": {"Zr1": 1.21, "Cl2": -0.85, "Cl3": -0.64}, "work_function_eV": {"clean": 4.21, "with_it": 4.83}, "largest_move_of_a_slab_atom_Å": 0.39, "wavenumbers_cm-1": "80i 34 41 64 96 134 148 195 368", "structure_Å": "Zr1 0.00 0.00 1.26; Cl2 0.54 3.28 1.78; Cl3 -0.42 -0.19 3.59; Al(s) 0.06 -0.02 -1.51; Al(s) 0.60 -2.55 0.11; Al(s) 2.58 -0.51 0.11; Al(s) -0.57 2.51 -0.24; Al(s) -2.48 0.49 -0.17; Al(s) 1.50 4.54 -0.23"}}, "run_times": ["a search for a fragment's poses with the learned potential PET-MAD (87 atoms): 950 s on 16 vCPUs (Intel Xeon).", "a search for a step's saddles with the learned potential PET-MAD (87 atoms): 1,111 s on 16 vCPUs (Intel Xeon).", "rev-vdW-DF2 search for a saddle and its ends in our DFT code, with the learned potential PET-MAD choosing the steps, 2 runs (87 atoms): 510 to 1,045 s each on 16 vCPUs (AMD EPYC, Intel Xeon).", "rev-vdW-DF2 relaxation of a slab in our DFT code (84 atoms): 34 s on 16 vCPUs (Intel Xeon).", "rev-vdW-DF2 single point on a slab in our DFT code, with a search for lower electronic states, 3 runs (84 to 87 atoms): 63 to 272 s each on 16 vCPUs (AMD EPYC, Intel Xeon).", "r²SCAN+rVV10 single point on a slab in our DFT code, with a search for lower electronic states, 2 runs (84 to 87 atoms): 99 to 392 s each on 16 vCPUs (AMD EPYC, Intel Xeon).", "optB88-vdW single point on a slab in our DFT code, with a search for lower electronic states, 2 runs (84 to 87 atoms): 56 to 78 s each on 16 vCPUs (AMD EPYC, Intel Xeon).", "RPBE single point on a slab in our DFT code, with a search for lower electronic states, 2 runs (84 to 87 atoms): 31 to 44 s each on 16 vCPUs (AMD EPYC, Intel Xeon).", "searches for saddles and their ends with a learned potential, and not DFT (87 atoms): 20 s on one shared H100.", "rev-vdW-DF2 force constants of an adsorbate by finite differences in our DFT code (87 atoms): 254 s on 16 vCPUs (AMD EPYC)."]}